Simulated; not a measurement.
{"formula": "AgGa3As2Se2", "space_group": "P-4m2", "property": "point defect", "of": {"defect": "Si on Ga's site", "site": ["Ga", "1d", 0, 0, 0.5]}, "method": {"name": "HSE06 supercell at one k-point, with the atoms held where r²SCAN left them after a search in PBEsol, and corrected for its size", "program": "VASP 6.6.1, with our DFT code for the band gap and the permittivities, and pydefect 0.10.1 for the correction", "known_error": "Twenty donors' levels were 0.13 eV from measured ones on average, but the eight deeper than 0.1 eV were 0.3 off and the worst 1.2."}, "notes": ["Only the nearest neighbours are listed, so longer bonds may be left out.", "A shallow level's depth isn't the hybrid's own, since the model takes its mass and permittivity from the study in r²SCAN.", "The remaining notes are on the crystal's structure and ground state.", "r²SCAN puts Cu's and Ag's filled d levels too high, so such a compound's gap is typically 0.6 to 1.1 eV too narrow, and can close."], "caution": "Some of these results are doubtful; see the notes after them.", "structure": {"cell": {"a": 3.992, "c": 11.979}, "sites": [["Ag", "1a", 0, 0, 0], ["Ga", "1d", 0, 0, 0.5], ["Ga", "2f", 0.5, 0.5, 0.2637], ["As", "2g", 0, 0.5, 0.3815], ["Se", "2g", 0, 0.5, 0.855]], "relaxed_in": "r²SCAN", "starting_structure": "a calculated one, made by putting other elements into a structure from the Materials Project or the Crystallography Open Database and relaxing it with the learned potential PET-OMat"}, "values": {"host_band_gap_eV": 0.94, "stable_charges": [1, 0], "transition_levels": [{"charges": "+1/0", "above_valence_band_eV": 0.94, "below_conduction_band_eV": 0.0, "kind": "shallow donor"}]}, "ground_state": {"method": "r²SCAN", "program": "our DFT code", "energy_above_hull_meV_per_atom": 16, "magnetic_order": "none"}, "notes_on_the_results": {"notes": ["Charges from +1 to −1 were calculated, in a supercell of 64 atoms whose images lie 11.3 Å apart. There, at one mean-value k-point, away from Γ, VASP relaxed nine defect structures with PBEsol, and then, with r²SCAN, the best at each charge that the defect held. A relaxation stops, often at its first step in the second functional, once it is predicted to gain under 4 meV more in the first or 8 meV in the second, and that gain is counted. One that runs out of steps may have up to 50 meV left. The size correction (after Kumagai and Oba) uses a static permittivity of 10.4 to 11.9 by axis, from our DFT code's perturbation theory with r²SCAN. That functional gives this crystal a direct gap of only 0.45 eV, so the permittivity is a rough one, from a coarse k-mesh that avoids the points of high symmetry. Of two sites it is on the one that is lowest at a charge of +1, by 0.11 eV in PBEsol. Its other charges were started only there, and on another site its levels may differ.", "VASP then ran HSE06 on two of the defect's structures and on the perfect cell, with the atoms held. Those are the states that were stable in r²SCAN or might become so, and the hybrid hasn't tested any other charge. The valence-band top is the perfect cell's highest level, moved by r²SCAN's step from its k-point to the true top, and the gap of 0.9 eV is HSE06's by our DFT code.", "As the Fermi level rises through the gap, the defect's charge goes from +1 to 0. (+1/0) is shallow: no deeper state of its electron was found, and a hydrogen-like model with a calculated band mass of 0.088 free-electron masses binds it by under 0.01 eV. No negative state was found to be stable in the gap.", "Counting from the valence-band top, the study from r²SCAN's energies, in the same gap, has (+1/0) shallow, under 0.01 eV from the conduction-band bottom by a hydrogen-like model.", "At a charge of +1, it has 4 As at 2.39 Å, where Ga had 4 As at 2.45 Å.", "In HSE06 some of the charge is in a band at a charge of 0, so that state is left out.", "At a charge of −1 the extra electrons spread widely from each of the search's usual starting structures that settled in PBEsol, whose conduction band lies too low. So three distorted starting structures were relaxed again at a k-point where that band lies 0.75 eV higher. The lowest structure that kept those electrons localised was relaxed in r²SCAN at the usual k-point, and kept them there too.", "These further numbers aren't settled. A state at a charge of 0 isn't counted, since some of the charge is in a band. If it is counted, then by HSE06's own states, at +1 and 0, (+1/0) lies 0.55 eV inside the conduction band. The energy of so spread an electron depends on the cell. At its one k-point, the perfect crystal's lowest empty level lies 0.88 eV above the conduction-band bottom, and the electron gains up to 0.09 eV by exchange with itself."]}, "run_times": {"this_property": ["Our DFT code, r²SCAN single point (8 atoms, 50 k-points): 8 s on 4 vCPUs (AMD EPYC).", "Our DFT code, HSE06 single point with band energies (8 atoms, 147 k-points, bands at 1 k-point): 65 s on 16 vCPUs (AMD EPYC).", "Our DFT code, HSE06 single point (8 atoms, 147 k-points): 44 s on 16 vCPUs (AMD EPYC).", "Our DFT code, r²SCAN single point with band energies (8 atoms, 150 k-points, bands at 4 k-points): 10 s on 4 vCPUs (AMD EPYC).", "Our DFT code, r²SCAN DFPT permittivity and Born charges with their ground state (8 atoms, 50 k-points): 4.7 min on 4 vCPUs (AMD EPYC).", "Our DFT code, r²SCAN DFPT Γ-point phonons with their ground state (8 atoms, 50 k-points): 18 min on 4 vCPUs (AMD EPYC).", "pydefect, finite-size charge corrections, 10 runs: 2 to 4 s each on 4 vCPUs, summing to 24 s.", "Its runs, timed or not, include those on the perfect crystal, and the semilocal search for the defect's structures."]}}